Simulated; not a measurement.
{"series": "Y on La's site in different crystals", "what_changes": "the host, in order of its band gap", "about": "These values are gathered from the members' own records, and the series may have further members that aren't given here. A pair of members is compared in the methods that have both. The methods disagree on it if two put it in opposite orders, each by more than any stated margin, and it's otherwise too close to tell if one is within that margin. Signs are counted likewise. A percentage is null where the mean size is within the margin. Agreement between methods doesn't show that they're right.", "quantities": [{"quantity": "the donor level, at which it stops being positive, in eV below the conduction-band bottom", "methods_and_checks": ["Each member is one guest atom in a supercell at one k-point, corrected for the cell's size, and usually by a larger cell in r²SCAN, which in narrow gaps has four. With VASP its structures were searched for in PBEsol and relaxed in r²SCAN, with rVV10 where that is named. The hybrids HSE06 and DD-RSH-CAM, in our DFT code, start mainly from those and from each other's, and r²SCAN's levels are set against HSE06's band edges, so the three aren't independent. Spin–orbit coupling is left out. Where an element has several sites, members may be on different ones. A value that isn't settled is left out, and the members' own records have further doubts. On 104 measured levels r²SCAN was 14% of the gap off on average, which passed our mark. It missed on 3d metals on a site and in Ge. On 105 measured levels HSE06 was 13% of the gap off on average, which passed our mark. It missed on 3d metals on a site, on interstitials and in Ge. On 98 measured levels DD-RSH-CAM was 16% of the gap off on average, which passed our mark. It missed on 3d metals on a site, on interstitials, in Ge, on single acceptors, on interstitial hydrogen and on 3d metals. The tests of the method as it's run here weren't blind: the calculation, and our rules for which values count, were refined after results on those cases had been seen, though nothing was fitted to them. In earlier blind tests against measurement, all three passed our mark on hydrogen and missed it on single donors, and r²SCAN passed it on 3d metals and missed it on single acceptors. A level in the gap is never negative, so the tally of signs says nothing here."], "members": [{"member": "La2O3 (Ia-3)", "note": "It rests on a trapped carrier's orbital in r²SCAN. It isn't settled in HSE06 and DD-RSH-CAM. It has no larger supercell.", "r²SCAN": 4.41}, {"member": "La2O3 (P-3m1)", "note": "It is (+2/0) in r²SCAN. It isn't settled in HSE06 and DD-RSH-CAM.", "r²SCAN": 4.47}, {"member": "LaAlO3 (R-3c)", "note": "None was found in r²SCAN. It isn't settled in HSE06 and DD-RSH-CAM. It has no larger supercell."}]}, {"quantity": "formation energy from the elements at 0 K, with the Fermi level in mid-gap, in eV", "methods_and_checks": ["The guest comes from its element at 0 K, and any atom that it replaces returns to its own, so no compound limits their chemical potentials. The Fermi level is in the middle of HSE06's gap, and each method has its own lowest charge there. The elements have r²SCAN's structures and magnetic orders in each method, but for weak moments and moves worth under 0.05 eV, and any change that r²SCAN found in a larger supercell is added in each. Unless it's noted otherwise, the r²SCAN and rev-vdW-DF2 values are VASP's, shifted by our DFT code's difference from it on single points in r²SCAN. The HSE06 value comes from the same code and supercells as its levels, with no dispersion forces. The rev-vdW-DF2 value comes from single points in VASP on r²SCAN's structures and spins, at each charge within 0.5 eV of the lowest in r²SCAN. HSE06's and rev-vdW-DF2's formation energies haven't been checked against measurements."], "members": [{"member": "La2O3 (Ia-3)", "note": "HSE06's value rests on elemental La and Y, and a hybrid is poorly suited to a metal with partly filled d bands. It has no larger supercell.", "r²SCAN": -0.28, "HSE06": -0.23, "rev-vdW-DF2": -0.26}, {"member": "La2O3 (P-3m1)", "note": "HSE06's value rests on elemental La and Y, and a hybrid is poorly suited to a metal with partly filled d bands.", "r²SCAN": -0.13, "HSE06": -0.11, "rev-vdW-DF2": -0.12}, {"member": "LaAlO3 (R-3c)", "note": "It has no larger supercell.", "r²SCAN": 0.3, "rev-vdW-DF2": 0.26}], "agreement": {"margin": 0.1, "all methods": {"on_each_member's_sign": {"agree": 3, "disagree": 0}, "on_each_pair's_order": {"agree": 3, "disagree": 0}}, "rev-vdW-DF2 against r²SCAN": {"on_each_member's_sign": {"agree": 3, "disagree": 0}, "on_each_pair's_order": {"agree": 3, "disagree": 0}, "mean_difference": -0.00333, "mean_absolute_difference_as_percent_of_the_mean_size": 9.9, "mean_absolute_difference_in_changes_between_members_as_percent_of_their_mean_size": 10.3}, "HSE06 against r²SCAN": {"on_each_member's_sign": {"agree": 2, "disagree": 0}, "on_each_pair's_order": {"agree": 1, "disagree": 0}, "mean_difference": 0.035, "mean_absolute_difference_as_percent_of_the_mean_size": 17.1, "mean_absolute_difference_in_changes_between_members_as_percent_of_their_mean_size": 20.0}}}]}